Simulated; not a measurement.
{"series": "Core levels of Ge(111)", "what_changes": "how the surface is ended", "about": "These values are gathered from the members' own records, and the series may have further members that aren't given here. A pair of members is compared in the methods that have both. The methods disagree on it if two put it in opposite orders, each by more than any stated margin, and it's otherwise too close to tell if one is within that margin. Signs are counted likewise. A percentage is null where the mean size is within the margin. Agreement between methods doesn't show that they're right.", "quantities": [{"quantity": "shift from the substrate's own line, of a top atom of the substrate's cation, metal or semiconductor, in eV", "methods_and_checks": ["Plane-wave PAW DFT in VASP 6.6.1, as the difference of total energies with and without a core hole, corrected on a surface for the hole's periodic images. Each functional takes the same structure, which r²SCAN+rVV10 in our DFT code relaxed, mostly from a learned potential's proposal. Each element's binding energies are tied to one measured line, so the functionals' agreement on their size shows little, and it's their changes between members that test them. The runs have a frozen core, and on our test molecules r²SCAN's 2p shifts of Al, Si, P and S were on average 6 to 7% larger than all-electron PySCF's, by up to 0.6 eV, and some metals' were off by as large a share or more. A small shift whose initial- and final-state parts nearly cancel can be off by a larger one. A member with unlike atoms of an element gives the sort that its note names. Unless the quantity names an element, that atom can be of another element from one member to the next, as the one that binds comes first. Outside metals each face has its own zero, its vacuum level, so a change of binding energy between faces includes that of their potentials, and spectra wouldn't show it as it stands. Members can differ in their site and coverage, and their own records have the known errors."], "members": [{"member": "bare Ge(111), with adatoms and rest atoms (2×2)", "note": "3d5/2 of Ge bonded to 4 Ge; only the highest 3 of the 21 such atoms", "r²SCAN": 0.0, "HSE06": 0.09, "PBEsol": 0.01}, {"member": "Ge(111), with one Cl on each top Ge atom", "note": "3d5/2 of Ge bonded to Cl and 3 Ge", "r²SCAN": 0.46, "HSE06": 0.47, "PBEsol": 0.41}, {"member": "Ge(111), with one H on each top Ge atom", "note": "3d5/2 of Ge bonded to H and 3 Ge", "r²SCAN": 0.17, "HSE06": 0.16, "PBEsol": 0.14}], "agreement": {"margin": 0.1, "all methods": {"on_each_member's_sign": {"agree": 2, "disagree": 0, "too_close_to_tell": 1}, "on_each_pair's_order": {"agree": 2, "disagree": 0, "too_close_to_tell": 1}}, "HSE06 against r²SCAN": {"on_each_member's_sign": {"agree": 2, "disagree": 0, "too_close_to_tell": 1}, "on_each_pair's_order": {"agree": 2, "disagree": 0, "too_close_to_tell": 1}, "mean_difference": 0.03, "mean_absolute_difference_as_percent_of_the_mean_size": 17.5, "mean_absolute_difference_in_changes_between_members_as_percent_of_their_mean_size": 21.7}, "PBEsol against r²SCAN": {"on_each_member's_sign": {"agree": 2, "disagree": 0, "too_close_to_tell": 1}, "on_each_pair's_order": {"agree": 3, "disagree": 0}, "mean_difference": -0.0233, "mean_absolute_difference_as_percent_of_the_mean_size": 14.3, "mean_absolute_difference_in_changes_between_members_as_percent_of_their_mean_size": 13.0}}}]}